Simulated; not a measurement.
{"formula": "Mn2GaN", "space_group": "C2/m", "property": "relaxed structure and formation energy", "method": {"name": "r²SCAN", "program": "dft", "known_error": "On magnetic metals in our tests, it missed measured formation enthalpies by 0.08 eV per atom and volumes by 2% on average. Its competing phases and elements may have used any of our builds. Put on one zero, their energies agreed within 0.13 meV per atom in nine of ten, but about one magnetic run in fifty ended in another state."}, "notes": ["A learned potential took the relaxation's first steps, and DFT finished it. No distortion of lower symmetry was looked for, except any that an order of spins or orbitals brings, so the crystal may be unstable against one.", "The hull is built from a list of measured and predicted phases of these elements, in the same method. Most of those were relaxed by a learned potential and then loosely by DFT, which in a few left the potential's cell as it was.", "In our tests the cohesive energies of 22 transition metals missed by 0.4 eV per atom on average, and a compound carries its elements' errors in proportion.", "The states at the Fermi level are averaged over about 0.1 eV.", "r²SCAN can give a metal moments that are too large, or that the real one lacks, and can choose the wrong order.", "r²SCAN's large moments on Mn made several metals' volumes over 5% too large in our tests."], "caution": "Some of these results are doubtful; see the notes after them.", "structure": {"cell": {"a": 5.032, "b": 2.9, "c": 6.801, "beta": 104.99}, "sites": [["Mn", "4i", 0.2333, 0, 0.6734], ["Ga", "2a", 0, 0, 0], ["N", "2d", 0, 0.5, 0.5]], "relaxed_in": "r²SCAN", "before_relaxation": {"source": "a calculated one from the Alexandria database", "space_group": "R3m", "cell": {"a": 2.831, "c": 18.844}, "sites": [["Mn", "3a", 0, 0, 0], ["Mn", "3a", 0, 0, 0.2179], ["Ga", "3a", 0, 0, 0.442], ["N", "3a", 0, 0, 0.6093]]}}, "values": {"formation_energy_eV_per_atom": -0.415, "energy_above_hull_meV_per_atom": 37, "cohesive_energy_eV_per_atom": 3.94, "band_gap_eV": 0.0, "states_at_fermi_level_per_eV_per_atom": 0.42, "unenhanced_sommerfeld_coefficient_mJ_per_K2_per_mol_of_atoms": 0.99, "density_g_per_cm3": 6.71, "volume_Å3_per_atom": 11.98, "magnetic_order": "antiferromagnetic", "kind_of_order_is_decided_in_this_method": true, "net_moment_μB_per_formula_unit": 0.0, "dimensions_of_bonding": 3, "is_polar": false, "nearest_neighbours_Å": {"Mn–N": 2.0, "Mn–Ga": 2.7}, "neighbours": {"Mn": "3 N (1 at 2.00 and 2 at 2.04 Å), 3 Ga (2 at 2.70 and 1 at 2.77 Å) and 9 Mn (2 at 2.81, 1 at 2.87 and 6 at 2.90 Å)", "Ga": "6 Mn (4 at 2.70 and 2 at 2.77 Å) and 6 Ga at 2.90 Å [cuboctahedron]", "N": "6 Mn (2 at 2.00 and 4 at 2.04 Å) [NMn₆ octahedron]"}, "lowest_mixture_of_other_formulas": [{"formula": "Mn3N2", "space_group": "I4/mmm", "share_of_atoms": 0.5, "formation_energy_eV_per_atom": -0.585, "structure_is_from": "the Materials Project"}, {"formula": "MnGa", "space_group": "P4/mmm", "share_of_atoms": 0.4, "formation_energy_eV_per_atom": -0.236, "structure_is_from": "the Materials Project"}, {"formula": "GaN", "space_group": "P6_3mc", "share_of_atoms": 0.1, "formation_energy_eV_per_atom": -0.653, "structure_is_from": "the Materials Project"}], "energy_above_that_mixture_meV_per_atom": 37}, "notes_on_the_results": {"notes": ["The crystal's structure is within 0.1 Å of space group R-3m.", "The crystal's relaxation began in space group R3m with 4 atoms in the primitive cell, and didn't keep that symmetry.", "Through its 3 N, Mn shares edges with 3 Mn, and corners with 9 Mn (Mn–N–Mn 91 to 180°). That count leaves out Ga.", "The formation energy is relative to antiferromagnetic δ-Mn (lower in r²SCAN than its usual form), α-Ga and N₂ molecules.", "Another structure of this formula, one built by analogy with a form of V₂GaN, in space group P6_3/mmc, lies 2 meV per atom below the crystal, which counts as a tie, and has nearly the same volume."]}, "run_times": {"relaxation_and_ground_state": ["The learned potential PET-OMat, first guess at the structure, which DFT may not use (4 atoms): 12 s on 4 vCPUs (AMD EPYC).", "r²SCAN single point, 28 runs (spin-polarised): from 9 s (4 atoms, 256 k-points) to 39 s (8 atoms, 392 k-points, light settings) on 4 vCPUs (Intel Xeon), summing to 7.2 min.", "r²SCAN single point, 13 runs (spin-polarised): from 8 s (8 atoms, 392 k-points, light settings) to 57 s (16 atoms, 200 k-points, light settings) on 16 vCPUs (Intel Xeon), summing to 4.3 min.", "r²SCAN relaxation, 3 runs (4 atoms, spin-polarised): from 30 s (1,024 k-points, 7 steps) to 54 s (968 k-points, 10 steps) on 4 vCPUs (Intel Xeon), summing to 2.1 min.", "r²SCAN relaxation, 14 runs (spin-polarised): from 18 s (8 atoms, 378 k-points, 5 steps) to 64 s (16 atoms, 192 k-points, 7 steps) on 16 vCPUs (Intel Xeon), summing to 9.0 min.", "r²SCAN single point with band energies (8 atoms, 880 k-points, bands at 597 k-points, spin-polarised): 38 s on 16 vCPUs (Intel Xeon).", "Together these used 4.3 vCPU-hours."]}}